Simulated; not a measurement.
{"formula": "Tl2MgVCl6", "space_group": "P2_1/c", "property": "orbital make-up of the electronic states", "method": {"name": "r²SCAN+U (U = 1 eV on V), with Löwdin's projections of the states", "program": "our DFT code", "known_error": "In our tests on eleven compounds of Cr to Ni, VASP's U, which acts on other orbitals than our DFT code's, gave the d states 1 to 9 points more of the valence edge, in one made the lowest empty state another band's, and moved the d states' centre up by up to 0.4 eV and the anion's p down by up to 0.6 in the five where those were compared, while another choice of orbitals often changes a share by 10 to 60% of itself."}, "notes": ["Our DFT code projects the states on free atoms' orbitals, made orthogonal by Löwdin's method, and our own script averages over energy, so counts and shares are approximate.", "A shell's centre is the mean energy of the middle 80% of its filled states, over all its element's atoms, and its marks are the means around their 10% and 90% points. Its count includes its share of the bonds, so a formally empty shell has one too.", "Energies are from the valence-band top, and states are counted down to −17 eV. A shell may have gaps between its marks, so its centre is a mean and needn't be a level. Weight in a distant band can pull a mark far out, and the centre too.", "The U lowers the filled states of the shell that it acts on and raises the empty ones, so these figures depend on its size.", "The shares of the highest filled and the lowest empty state are means over any states that are degenerate with them. Those within 0.3 eV can differ, since a flatter band nearby can outweigh that state.", "The rest of the states lies in shells that aren't named, such as most elements' outer s, or in no orbital, as between the atoms. Most metals' empty p shells aren't projected on, so their neighbours' counts and shares take in part of that weight.", "These states are calculated without spin–orbit coupling, which would split Tl 6p.", "The remaining notes are on the crystal's structure and ground state.", "In our tests on five chlorides and bromides, the gap in r²SCAN with a U was up to 1.5 eV too narrow.", "r²SCAN+U can choose the wrong magnetic order, or give one to a crystal that really has none."], "values": {"filled_shells": {"Tl 6s": {"electrons_per_atom": 2.0, "centre_eV": -4.16, "lower_mark_eV": -5.6, "upper_mark_eV": -1.9}, "Tl 6p": {"electrons_per_atom": 0.7, "centre_eV": null, "lower_mark_eV": null, "upper_mark_eV": -2.5}, "V 3d": {"electrons_per_atom": 3.6, "centre_eV": -0.89, "lower_mark_eV": -4.2, "upper_mark_eV": -0.1}, "Cl 3p": {"electrons_per_atom": 5.6, "centre_eV": -3.32, "lower_mark_eV": -5.1, "upper_mark_eV": -2.1}}, "shares_within_0.3_eV_of_the_valence_band_top_percent": {"V 3d": 84, "Cl 3p": 14, "Tl 6p": 1, "the rest": 1}, "shares_within_0.3_eV_of_the_conduction_band_bottom_percent": {"V 3d": 76, "Cl 3p": 7, "Tl 6p": 1, "the rest": 17}, "shares_of_the_highest_filled_state_percent": {"V 3d": 82, "Cl 3p": 17, "the rest": 1}, "shares_of_the_lowest_empty_state_percent": {"V 3d": 74, "Cl 3p": 3, "Tl 6p": 2, "the rest": 22}}, "structure": {"cell": {"a": 7.025, "b": 7.016, "c": 12.199, "beta": 125.15}, "sites": [["Tl", "4e", 0.2537, 0.0231, 0.7501], ["Mg", "2a", 0, 0, 0], ["V", "2d", 0.5, 0, 0.5], ["Cl", "4e", 0.2099, 0.0009, 0.25], ["Cl", "4e", 0.2428, 0.7231, 0.0201], ["Cl", "4e", 0.297, 0.2228, 0.0202]], "relaxed_in": "r²SCAN+U (U = 1 eV on V)", "starting_structure": "a calculated one from the Alexandria database"}, "ground_state": {"method": "r²SCAN+U", "program": "our DFT code", "energy_above_hull_meV_per_atom": 21, "magnetic_order": "antiferromagnetic"}, "notes_on_the_results": {"notes": ["Part of Tl 6p lies far down, among the s bands, which pull its lower mark down to −15.7 eV, and can pull its centre too, which comes out at −6.14 eV, so neither is given as a value.", "The remaining notes are on the crystal's structure and ground state.", "The spins lie 7.0 Å or more apart and hardly couple, so they would be paramagnetic at all but the lowest temperatures."]}, "run_times": {"this_property": ["Our DFT code, r²SCAN+U single point with density of states (20 atoms, 48 k-points, 384-point k-mesh for the density of states, spin-polarised): 3.5 min on 16 vCPUs (Intel Xeon)."]}}